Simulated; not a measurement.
{"formula": "Rb3LiCe2Se6", "space_group": "C2/m", "property": "spin–orbit splittings at the band edges", "method": {"name": "r²SCAN with spin–orbit coupling", "program": "dft", "known_error": "In our tests on 11 semiconductors with no atom heavier than tellurium, r²SCAN's split-off energies were typically 5% under the measured ones (in Carrier and Wei, arXiv:cond-mat/0403409), while its gaps are usually too narrow, and its spin splittings have had only one test against measurement (Sakano et al., arXiv:1205.3005)."}, "notes": ["The bands, and so the gap, were made self-consistent with spin–orbit coupling, with no atom moved.", "The crystal has an inversion, which with time reversal keeps every level twofold, so no band's spins are split.", "Coordinates of k are in the reciprocal axes of the conventional cell.", "The remaining notes are on the crystal's structure and ground state.", "r²SCAN leaves the 4f electron of trivalent Ce at the Fermi level, which can make an insulator a metal. A partly filled 4f shell has several states in r²SCAN, and a calculation can end in one that is up to 0.1 eV per atom above the lowest.", "The gap in r²SCAN+rVV10 is typically 20 to 30% too narrow, by our tests."], "caution": "The crystal's structure or ground state is in some doubt; see the notes after the results.", "structure": {"cell": {"a": 7.369, "b": 12.775, "c": 8.189, "beta": 107.26}, "sites": [["Rb", "2a", 0, 0, 0], ["Rb", "4g", 0, 0.3405, 0], ["Li", "2d", 0, 0.5, 0.5], ["Ce", "4h", 0, 0.1672, 0.5], ["Se", "4i", 0.2213, 0, 0.6926], ["Se", "8j", 0.2386, 0.327, 0.6977]], "relaxed_in": "r²SCAN+rVV10", "starting_structure": "a calculated one from the Alexandria database"}, "values": {"r²SCAN_gap_without_the_coupling_eV": 1.23, "r²SCAN_gap_with_the_coupling_eV": 1.15, "valence_top_at": "Γ", "conduction_bottom_at": "near k = (0.08, 0.25, −0.5)", "valence_spin_splitting_meV": 0, "valence_spin_splitting_coefficient_α_eV_Å": 0, "conduction_spin_splitting_meV": 0, "conduction_spin_splitting_coefficient_α_eV_Å": 0}, "ground_state": {"method": "r²SCAN+rVV10", "program": "dft", "energy_above_hull_meV_per_atom": 33, "magnetic_order": "none"}, "notes_on_the_results": {"notes": ["Without the coupling, neither edge is a threefold level that lies clear of the other bands, so no split-off energy is given.", "The remaining notes are on the crystal's structure and ground state.", "Its Ce comes out tetravalent, with no moment, which is doubtful in a compound without N, O, F or Cl: in our tests Ce was trivalent in all 30 such compounds that had a gap and a measured structure, though most of their formulas ask for that. So the real crystal, if it exists, may have moments on Ce, and then a narrower gap or none, whatever the method's usual error."]}, "run_times": {"this_property": ["r²SCAN single point, 2 runs (12 atoms): 12 s (3×3×3 k-mesh) and 41 s (108 k-points) on 4 vCPUs (Intel Xeon).", "r²SCAN single point with band energies, 2 runs (12 atoms, 3×3×3 k-mesh): 8 s (bands at 71 k-points) and 16 s (bands at 77 k-points) on 16 vCPUs.", "r²SCAN single point with band energies (12 atoms, 3×3×3 k-mesh, bands at 17 k-points): 15 s on 4 vCPUs (Intel Xeon).", "r²SCAN+SOC single point with band energies (12 atoms, 3×3×3 k-mesh, with a search for the band edges over many further k-points): 10 s on 16 vCPUs (Intel Xeon).", "Together these used 14 vCPU-minutes."]}}